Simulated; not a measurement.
{"series": "recombinative desorption, as the reaction changes (crystal: Si; face: (001)-2×1; cover of the other sites: H; site: neighbouring atoms of two dimers in one row; site's atoms: Ge and Ge)", "what_changes": "the reaction", "about": "These values are gathered from the members' own records, and the series may have further members that aren't given here. A pair of members is compared in the methods that have both. The methods disagree on it if two put it in opposite orders, each by more than any stated margin, and it's otherwise too close to tell if one is within that margin. Signs are counted likewise. A percentage is null where the mean size is within the margin. Agreement between methods doesn't show that they're right.", "quantities": [{"quantity": "the barrier from the lowest earlier minimum on the surface to the saddle, in eV", "methods_and_checks": [{"for": ["Br* + H* → HBr(g), at neighbouring atoms of two dimers in one row (Ge–Br and Ge–H)", "Cl* + H* → HCl(g), at neighbouring atoms of two dimers in one row (Ge–Cl and Ge–H)", "H* + H* → H₂(g), at neighbouring atoms of two dimers in one row (Ge–H and Ge–H)", "I* + H* → HI(g), at neighbouring atoms of two dimers in one row (Ge–I and Ge–H)"], "about": "Plane-wave PAW DFT on slabs in the DFT code, with no zero-point terms. A learned potential proposed the structures, r²SCAN+rVV10 converged them, and any other method is a single point on those. This sort of step missed our check against measurements. Against 6 measured barriers to the desorption of H₂ from Si, Ge and diamond, and of HCl and HBr from Ge, with zero-point terms added and the lowest of our mechanisms for each, r²SCAN+rVV10 was off by 0.33 eV on average (15% of their mean size), and too high in 4. On the same structures the error was 0.34 eV (15%) in HSE06-D3(BJ), 0.43 eV (19%) in rev-vdW-DF2, 0.49 eV (21%) in RPBE. Of 8 differences over 0.3 eV between those cases, r²SCAN+rVV10 had the right sign in 8, and was off by 0.63 eV (39%) on average. Most of the references rest on desorption peaks with an assumed prefactor, and are uncertain by about 15%. The largest misses, on diamond, are each for one mechanism. RPBE has no dispersion term, so can put a state that dispersion binds, as it does a large adsorbed molecule, far too high. The methods' agreement is therefore also counted without it."}, {"for": ["CH₃* + H* → CH₄(g), at neighbouring atoms of two dimers in one row (Ge–CH₃ and Ge–H)", "F* + H* → HF(g), at neighbouring atoms of two dimers in one row (Ge–F and Ge–H)"], "about": "Plane-wave PAW DFT on slabs in the DFT code, with no zero-point terms. A learned potential proposed the structures, r²SCAN+rVV10 converged them, and any other method is a single point on those. This sort of step missed our check against measurements. Against 6 measured barriers to the desorption of H₂ from Si, Ge and diamond, and of HCl and HBr from Ge, with zero-point terms added and the lowest of our mechanisms for each, r²SCAN+rVV10 was off by 0.33 eV on average (15% of their mean size), and too high in 4. On the same structures the error was 0.34 eV (15%) in HSE06-D3(BJ), 0.43 eV (19%) in rev-vdW-DF2, 0.49 eV (21%) in RPBE. Of 8 differences over 0.3 eV between those cases, r²SCAN+rVV10 had the right sign in 8, and was off by 0.63 eV (39%) on average. Most of the references rest on desorption peaks with an assumed prefactor, and are uncertain by about 15%. The largest misses, on diamond, are each for one mechanism. RPBE has no dispersion term, so can put a state that dispersion binds, as it does a large adsorbed molecule, far too high. The methods' agreement is therefore also counted without it. A value “on a cluster” is a hybrid's on the slab, corrected to the named method on a cluster that is cut from it, and so isn't independent of that hybrid's."}], "members": [{"member": "Br* + H* → HBr(g), at neighbouring atoms of two dimers in one row (Ge–Br and Ge–H)", "note": "The path rises with no saddle."}, {"member": "CH₃* + H* → CH₄(g), at neighbouring atoms of two dimers in one row (Ge–CH₃ and Ge–H)", "note": "Its own record lists a doubt.", "r²SCAN+rVV10": 2.52, "CCSD(T) on a cluster": 2.87, "HSE06-D3(BJ)": 2.6, "rev-vdW-DF2": 2.28, "RPBE": 2.33, "ωB97M-V on a cluster": 2.89}, {"member": "Cl* + H* → HCl(g), at neighbouring atoms of two dimers in one row (Ge–Cl and Ge–H)", "note": "No path was found."}, {"member": "F* + H* → HF(g), at neighbouring atoms of two dimers in one row (Ge–F and Ge–H)", "note": "Its own record lists a doubt.", "r²SCAN+rVV10": 1.87, "CCSD(T) on a cluster": 2.1, "HSE06-D3(BJ)": 1.92, "rev-vdW-DF2": 1.63, "RPBE": 1.71, "ωB97M-V on a cluster": 2.04}, {"member": "H* + H* → H₂(g), at neighbouring atoms of two dimers in one row (Ge–H and Ge–H)", "r²SCAN+rVV10": 1.69, "HSE06-D3(BJ)": 1.73, "rev-vdW-DF2": 1.37, "RPBE": 1.41}, {"member": "I* + H* → HI(g), at neighbouring atoms of two dimers in one row (Ge–I and Ge–H)", "note": "The path rises with no saddle."}], "agreement": {"margin": 0.03, "all methods but CCSD(T) on a cluster and RPBE and ωB97M-V on a cluster": {"on_each_member's_sign": {"agree": 3, "disagree": 0}, "on_each_pair's_order": {"agree": 3, "disagree": 0}}, "all methods": {"on_each_member's_sign": {"agree": 3, "disagree": 0}, "on_each_pair's_order": {"agree": 3, "disagree": 0}}, "HSE06-D3(BJ) against r²SCAN+rVV10": {"on_each_member's_sign": {"agree": 3, "disagree": 0}, "on_each_pair's_order": {"agree": 3, "disagree": 0}, "mean_difference": 0.0567, "mean_absolute_difference_as_percent_of_the_mean_size": 2.8, "mean_absolute_difference_in_changes_between_members_as_percent_of_their_mean_size": 4.8}, "rev-vdW-DF2 against r²SCAN+rVV10": {"on_each_member's_sign": {"agree": 3, "disagree": 0}, "on_each_pair's_order": {"agree": 3, "disagree": 0}, "mean_difference": -0.267, "mean_absolute_difference_as_percent_of_the_mean_size": 13.2, "mean_absolute_difference_in_changes_between_members_as_percent_of_their_mean_size": 9.6}, "RPBE against r²SCAN+rVV10": {"on_each_member's_sign": {"agree": 3, "disagree": 0}, "on_each_pair's_order": {"agree": 3, "disagree": 0}, "mean_difference": -0.21, "mean_absolute_difference_as_percent_of_the_mean_size": 10.4, "mean_absolute_difference_in_changes_between_members_as_percent_of_their_mean_size": 14.5}, "CCSD(T) on a cluster against r²SCAN+rVV10": {"on_each_member's_sign": {"agree": 2, "disagree": 0}, "on_each_pair's_order": {"agree": 1, "disagree": 0}, "mean_difference": 0.29, "mean_absolute_difference_as_percent_of_the_mean_size": 13.2, "mean_absolute_difference_in_changes_between_members_as_percent_of_their_mean_size": 18.5}, "ωB97M-V on a cluster against r²SCAN+rVV10": {"on_each_member's_sign": {"agree": 2, "disagree": 0}, "on_each_pair's_order": {"agree": 1, "disagree": 0}, "mean_difference": 0.27, "mean_absolute_difference_as_percent_of_the_mean_size": 12.3, "mean_absolute_difference_in_changes_between_members_as_percent_of_their_mean_size": 30.8}}}, {"quantity": "the largest rise on the whole way from the reactants to the products, any desorption included, in eV", "methods_and_checks": [{"for": ["Br* + H* → HBr(g), at neighbouring atoms of two dimers in one row (Ge–Br and Ge–H)", "Cl* + H* → HCl(g), at neighbouring atoms of two dimers in one row (Ge–Cl and Ge–H)", "H* + H* → H₂(g), at neighbouring atoms of two dimers in one row (Ge–H and Ge–H)", "I* + H* → HI(g), at neighbouring atoms of two dimers in one row (Ge–I and Ge–H)"], "about": "Plane-wave PAW DFT on slabs in the DFT code, with no zero-point terms. A learned potential proposed the structures, r²SCAN+rVV10 converged them, and any other method is a single point on those. This sort of step missed our check against measurements. Against 6 measured barriers to the desorption of H₂ from Si, Ge and diamond, and of HCl and HBr from Ge, with zero-point terms added and the lowest of our mechanisms for each, r²SCAN+rVV10 was off by 0.33 eV on average (15% of their mean size), and too high in 4. On the same structures the error was 0.34 eV (15%) in HSE06-D3(BJ), 0.43 eV (19%) in rev-vdW-DF2, 0.49 eV (21%) in RPBE. Of 8 differences over 0.3 eV between those cases, r²SCAN+rVV10 had the right sign in 8, and was off by 0.63 eV (39%) on average. Most of the references rest on desorption peaks with an assumed prefactor, and are uncertain by about 15%. The largest misses, on diamond, are each for one mechanism. RPBE has no dispersion term, so can put a state that dispersion binds, as it does a large adsorbed molecule, far too high. The methods' agreement is therefore also counted without it."}, {"for": ["CH₃* + H* → CH₄(g), at neighbouring atoms of two dimers in one row (Ge–CH₃ and Ge–H)", "F* + H* → HF(g), at neighbouring atoms of two dimers in one row (Ge–F and Ge–H)"], "about": "Plane-wave PAW DFT on slabs in the DFT code, with no zero-point terms. A learned potential proposed the structures, r²SCAN+rVV10 converged them, and any other method is a single point on those. This sort of step missed our check against measurements. Against 6 measured barriers to the desorption of H₂ from Si, Ge and diamond, and of HCl and HBr from Ge, with zero-point terms added and the lowest of our mechanisms for each, r²SCAN+rVV10 was off by 0.33 eV on average (15% of their mean size), and too high in 4. On the same structures the error was 0.34 eV (15%) in HSE06-D3(BJ), 0.43 eV (19%) in rev-vdW-DF2, 0.49 eV (21%) in RPBE. Of 8 differences over 0.3 eV between those cases, r²SCAN+rVV10 had the right sign in 8, and was off by 0.63 eV (39%) on average. Most of the references rest on desorption peaks with an assumed prefactor, and are uncertain by about 15%. The largest misses, on diamond, are each for one mechanism. RPBE has no dispersion term, so can put a state that dispersion binds, as it does a large adsorbed molecule, far too high. The methods' agreement is therefore also counted without it. A value “on a cluster” is a hybrid's on the slab, corrected to the named method on a cluster that is cut from it, and so isn't independent of that hybrid's."}], "members": [{"member": "Br* + H* → HBr(g), at neighbouring atoms of two dimers in one row (Ge–Br and Ge–H)", "note": "No saddle was found.", "r²SCAN+rVV10": 2.57, "HSE06-D3(BJ)": 2.65, "rev-vdW-DF2": 2.42, "RPBE": 2.07}, {"member": "CH₃* + H* → CH₄(g), at neighbouring atoms of two dimers in one row (Ge–CH₃ and Ge–H)", "note": "Its own record lists a doubt.", "r²SCAN+rVV10": 2.52, "CCSD(T) on a cluster": 2.87, "HSE06-D3(BJ)": 2.6, "rev-vdW-DF2": 2.28, "RPBE": 2.33, "ωB97M-V on a cluster": 2.89}, {"member": "Cl* + H* → HCl(g), at neighbouring atoms of two dimers in one row (Ge–Cl and Ge–H)", "note": "No path was found."}, {"member": "F* + H* → HF(g), at neighbouring atoms of two dimers in one row (Ge–F and Ge–H)", "note": "Its own record lists a doubt.", "r²SCAN+rVV10": 2.06, "HSE06-D3(BJ)": 1.94, "rev-vdW-DF2": 1.89, "RPBE": 1.71}, {"member": "H* + H* → H₂(g), at neighbouring atoms of two dimers in one row (Ge–H and Ge–H)", "r²SCAN+rVV10": 1.72, "HSE06-D3(BJ)": 1.77, "rev-vdW-DF2": 1.54, "RPBE": 1.43}, {"member": "I* + H* → HI(g), at neighbouring atoms of two dimers in one row (Ge–I and Ge–H)", "note": "No saddle was found.", "r²SCAN+rVV10": 2.71, "HSE06-D3(BJ)": 2.85, "rev-vdW-DF2": 2.55, "RPBE": 2.14}], "agreement": {"margin": 0.03, "all methods but RPBE and CCSD(T) on a cluster and ωB97M-V on a cluster": {"on_each_member's_sign": {"agree": 5, "disagree": 0}, "on_each_pair's_order": {"agree": 10, "disagree": 0}}, "all methods": {"on_each_member's_sign": {"agree": 5, "disagree": 0}, "on_each_pair's_order": {"agree": 8, "disagree": 2}}, "HSE06-D3(BJ) against r²SCAN+rVV10": {"on_each_member's_sign": {"agree": 5, "disagree": 0}, "on_each_pair's_order": {"agree": 10, "disagree": 0}, "mean_difference": 0.046, "mean_absolute_difference_as_percent_of_the_mean_size": 4.1, "mean_absolute_difference_in_changes_between_members_as_percent_of_their_mean_size": 22.1}, "rev-vdW-DF2 against r²SCAN+rVV10": {"on_each_member's_sign": {"agree": 5, "disagree": 0}, "on_each_pair's_order": {"agree": 10, "disagree": 0}, "mean_difference": -0.18, "mean_absolute_difference_as_percent_of_the_mean_size": 7.8, "mean_absolute_difference_in_changes_between_members_as_percent_of_their_mean_size": 8.0}, "RPBE against r²SCAN+rVV10": {"on_each_member's_sign": {"agree": 5, "disagree": 0}, "on_each_pair's_order": {"agree": 8, "disagree": 2}, "mean_difference": -0.38, "mean_absolute_difference_as_percent_of_the_mean_size": 16.4, "mean_absolute_difference_in_changes_between_members_as_percent_of_their_mean_size": 39.0}}}, {"quantity": "the reaction energy, in eV", "methods_and_checks": [{"for": ["Br* + H* → HBr(g), at neighbouring atoms of two dimers in one row (Ge–Br and Ge–H)", "Cl* + H* → HCl(g), at neighbouring atoms of two dimers in one row (Ge–Cl and Ge–H)", "H* + H* → H₂(g), at neighbouring atoms of two dimers in one row (Ge–H and Ge–H)", "I* + H* → HI(g), at neighbouring atoms of two dimers in one row (Ge–I and Ge–H)"], "about": "Plane-wave PAW DFT on slabs in the DFT code, with no zero-point terms. A learned potential proposed the structures, r²SCAN+rVV10 converged them, and any other method is a single point on those. This sort of step missed our check against measurements. Against 6 measured barriers to the desorption of H₂ from Si, Ge and diamond, and of HCl and HBr from Ge, with zero-point terms added and the lowest of our mechanisms for each, r²SCAN+rVV10 was off by 0.33 eV on average (15% of their mean size), and too high in 4. On the same structures the error was 0.34 eV (15%) in HSE06-D3(BJ), 0.43 eV (19%) in rev-vdW-DF2, 0.49 eV (21%) in RPBE. Of 8 differences over 0.3 eV between those cases, r²SCAN+rVV10 had the right sign in 8, and was off by 0.63 eV (39%) on average. Most of the references rest on desorption peaks with an assumed prefactor, and are uncertain by about 15%. The largest misses, on diamond, are each for one mechanism. RPBE has no dispersion term, so can put a state that dispersion binds, as it does a large adsorbed molecule, far too high. The methods' agreement is therefore also counted without it."}, {"for": ["CH₃* + H* → CH₄(g), at neighbouring atoms of two dimers in one row (Ge–CH₃ and Ge–H)", "F* + H* → HF(g), at neighbouring atoms of two dimers in one row (Ge–F and Ge–H)"], "about": "Plane-wave PAW DFT on slabs in the DFT code, with no zero-point terms. A learned potential proposed the structures, r²SCAN+rVV10 converged them, and any other method is a single point on those. This sort of step missed our check against measurements. Against 6 measured barriers to the desorption of H₂ from Si, Ge and diamond, and of HCl and HBr from Ge, with zero-point terms added and the lowest of our mechanisms for each, r²SCAN+rVV10 was off by 0.33 eV on average (15% of their mean size), and too high in 4. On the same structures the error was 0.34 eV (15%) in HSE06-D3(BJ), 0.43 eV (19%) in rev-vdW-DF2, 0.49 eV (21%) in RPBE. Of 8 differences over 0.3 eV between those cases, r²SCAN+rVV10 had the right sign in 8, and was off by 0.63 eV (39%) on average. Most of the references rest on desorption peaks with an assumed prefactor, and are uncertain by about 15%. The largest misses, on diamond, are each for one mechanism. RPBE has no dispersion term, so can put a state that dispersion binds, as it does a large adsorbed molecule, far too high. The methods' agreement is therefore also counted without it. A value “on a cluster” is a hybrid's on the slab, corrected to the named method on a cluster that is cut from it, and so isn't independent of that hybrid's."}], "members": [{"member": "Br* + H* → HBr(g), at neighbouring atoms of two dimers in one row (Ge–Br and Ge–H)", "r²SCAN+rVV10": 2.57, "HSE06-D3(BJ)": 2.65, "rev-vdW-DF2": 2.42, "RPBE": 2.07}, {"member": "CH₃* + H* → CH₄(g), at neighbouring atoms of two dimers in one row (Ge–CH₃ and Ge–H)", "note": "Its own record lists a doubt.", "r²SCAN+rVV10": 1.31, "HSE06-D3(BJ)": 1.37, "rev-vdW-DF2": 1.19, "RPBE": 0.87}, {"member": "Cl* + H* → HCl(g), at neighbouring atoms of two dimers in one row (Ge–Cl and Ge–H)", "r²SCAN+rVV10": 2.39, "HSE06-D3(BJ)": 2.42, "rev-vdW-DF2": 2.24, "RPBE": 1.92}, {"member": "F* + H* → HF(g), at neighbouring atoms of two dimers in one row (Ge–F and Ge–H)", "note": "Its own record lists a doubt.", "r²SCAN+rVV10": 2.06, "HSE06-D3(BJ)": 1.94, "rev-vdW-DF2": 1.89, "RPBE": 1.67}, {"member": "H* + H* → H₂(g), at neighbouring atoms of two dimers in one row (Ge–H and Ge–H)", "r²SCAN+rVV10": 1.72, "HSE06-D3(BJ)": 1.77, "rev-vdW-DF2": 1.54, "RPBE": 1.39}, {"member": "I* + H* → HI(g), at neighbouring atoms of two dimers in one row (Ge–I and Ge–H)", "r²SCAN+rVV10": 2.71, "HSE06-D3(BJ)": 2.85, "rev-vdW-DF2": 2.55, "RPBE": 2.14}], "agreement": {"margin": 0.03, "all methods but RPBE": {"on_each_member's_sign": {"agree": 6, "disagree": 0}, "on_each_pair's_order": {"agree": 15, "disagree": 0}}, "all methods": {"on_each_member's_sign": {"agree": 6, "disagree": 0}, "on_each_pair's_order": {"agree": 15, "disagree": 0}}, "HSE06-D3(BJ) against r²SCAN+rVV10": {"on_each_member's_sign": {"agree": 6, "disagree": 0}, "on_each_pair's_order": {"agree": 15, "disagree": 0}, "mean_difference": 0.04, "mean_absolute_difference_as_percent_of_the_mean_size": 3.8, "mean_absolute_difference_in_changes_between_members_as_percent_of_their_mean_size": 14.8}, "rev-vdW-DF2 against r²SCAN+rVV10": {"on_each_member's_sign": {"agree": 6, "disagree": 0}, "on_each_pair's_order": {"agree": 15, "disagree": 0}, "mean_difference": -0.155, "mean_absolute_difference_as_percent_of_the_mean_size": 7.3, "mean_absolute_difference_in_changes_between_members_as_percent_of_their_mean_size": 3.7}, "RPBE against r²SCAN+rVV10": {"on_each_member's_sign": {"agree": 6, "disagree": 0}, "on_each_pair's_order": {"agree": 15, "disagree": 0}, "mean_difference": -0.45, "mean_absolute_difference_as_percent_of_the_mean_size": 21.2, "mean_absolute_difference_in_changes_between_members_as_percent_of_their_mean_size": 15.8}}}]}